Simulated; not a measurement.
{"formula": "ZrCuIn2", "space_group": "P4/mmm", "property": "optical response and colour of a metal", "method": {"name": "r²SCAN", "program": "dft", "known_error": "In our tests on 21 metals, its reflectance near 633 nm missed the measured one by 4 percentage points in the median, but by 19 to 28 in copper, TiN and AuAl₂, and in an earlier test by 38 in VN."}, "notes": ["The spectrum is that of independent particles, without local fields or spin–orbit coupling. The free electrons' damping isn't calculated, but taken as 0.1 eV. The transitions between bands are smeared by 0.1 eV, and their lifetimes, which would smooth peaks and dips, are left out.", "A reflectance is a flat surface's at normal incidence, and the colour is that of its mirror reflection in daylight. They and ε are means over polarisations. The film is free-standing and has that mean ε, and the sunlight is AM1.5G. The sphere is far smaller than the wavelength, and a value for a range is a mean over photon energy.", "r²SCAN puts the filled d bands of Cu too high, so any transitions from them begin too low, in a true metal by some tenths of an eV.", "The lowest plasmon is taken as the first energy at which ε₁ rises through zero with an ε₂ under 2, or under 5 if that zero is sharp. The strongest peak of energy loss can lie far higher. Over 8 eV ε₁ often grazes zero, so the plasmon can be many eV wide, and another zero could have counted. Its energy hasn't been tested against measurement."], "values": {"unscreened_plasma_energy_of_free_electrons_eV": 4.58, "least_unscreened_plasma_energy_over_polarisations_eV": 4.46, "polarisation_of_plasmon_and_onset": "none, as they are those of the mean ε", "lowest_plasmon_eV": 13.37, "interband_onset_eV": null, "reflectance_percent": {"450 nm": 50, "550 nm": 51, "633 nm": 45, "650 nm": 44}, "permittivity_at_633_nm": {"ε1": 12, "ε2": 16}, "interband_ε2": {"0.5 eV": 20, "0.75 eV": 21, "1 eV": 21, "1.25 eV": 17, "1.5 eV": 14, "2 eV": 17, "3 eV": 15, "5 eV": 13}, "colour_CIELAB": {"L*": 76, "a*": -4, "b*": 0, "C*": 4}, "sunlight_absorbed_by_an_opaque_piece_percent": 49, "daylight_through_a_10_nm_film_percent": 21, "width_of_hyperbolic_range_eV": 0.0, "absorption_of_a_small_sphere_in_water_um2_per_um3": {"400 to 700 nm": 12, "700 to 1350 nm": 7.0}, "mean_interband_ε2_from_800_to_2500_nm": 19}, "structure": {"cell": {"a": 4.299, "c": 4.196}, "sites": [["Zr", "1a", 0, 0, 0], ["Cu", "1c", 0.5, 0.5, 0], ["In", "2e", 0, 0.5, 0.5]], "relaxed_in": "r²SCAN", "starting_structure": "a calculated one from the Alexandria database"}, "ground_state": {"method": "r²SCAN", "program": "dft", "energy_above_hull_meV_per_atom": 40, "magnetic_order": "none"}, "notes_on_the_results": {"notes": ["The free electrons' plasma energy is 4.58 eV (4.5 across c and 4.8 along c). The mean ε₁ first rises through zero at 1.24 eV, but with an ε₂ of 18 that is too damped to count as a plasmon. The lowest zero that is sharp, or has little loss, is the plasmon at 13.37 eV.", "Up to 8 eV, the mean ε₂ of the transitions between bands has local peaks of 21 at 0.9 eV and 22 at 2.2 eV. It is already over 1 at 0.3 eV, the lowest energy that is looked at, so no onset is given. A clear window, in which it stays under 1 just above the plasmon, is looked for only where the plasmon lies under 5 eV.", "At 633 nm, depending on the polarisation, it reflects 46% across c and 43% along c, a contrast of 3 points.", "Between 0.5 and 5 eV, a small sphere of it in water absorbs with its most prominent peak at 1.50 eV, where its cross-section for each volume is 8.5 μm² per μm³ and ε is 2.2 + 15i for the polarisation that absorbs most. By 5 eV that cross-section has risen further, to 41. The sphere's plasmon needs ε₁ near −3.5 and a small ε₂.", "From 1.08 eV to 1.36 eV, ε₁ is negative for one polarisation and positive for another, and that is the widest of several such stretches. But to count as hyperbolic it has to be larger in size than ε₂ in both, and no such range is 0.05 eV wide. Within that stretch it comes nearest at 1.27 eV, where ε is 1.8 + 17i across c and −2.0 + 18i along c."]}, "run_times": {"this_property": ["r²SCAN single point with independent-particle optics (4 atoms, 686 k-points, 59 bands, k·p interpolation between the k-points): 37 s on 4 vCPUs (AMD EPYC)."]}}